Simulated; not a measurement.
{"formula": "Co2FeAl", "space_group": "Fm-3m", "property": "dilute substitutional solute", "of": {"solute": "Ga"}, "method": {"name": "r²SCAN supercell, relaxed in a fixed cell and corrected for its strain", "program": "dft", "known_error": "In pure non-magnetic metals, plain r²SCAN missed 22 measured heats of solution by 0.13 eV on average and up to 0.5, 32 changes of volume by 0.6 Å³ and up to 3.8, with transition metals' the worst, and 18 bindings with a vacancy by 0.07 eV and up to 0.2, and all three heats at saturation were 0.3 to 0.7 eV too high; no compound was checked; no magnet was checked in this functional."}, "notes": ["One atom of Ga took the place of one of Al or Fe or Co in a ferromagnetic supercell of 64 atoms that repeats every 9.8 Å, and the atoms were relaxed in the fixed cell. Each of three unlike sites was calculated.", "No site between the atoms was calculated. Each relaxation kept its starting symmetry, so a lower form with less would have been missed. Zero-point motion and the entropy of vibrations are left out.", "The remaining notes are on the crystal's structure and ground state.", "r²SCAN can give a metal moments that are too large, or that the real one lacks, and can choose the wrong order."], "structure": {"cell": {"a": 5.659}, "sites": [["Co", "8c", 0.25, 0.25, 0.25], ["Fe", "4a", 0, 0, 0], ["Al", "4b", 0.5, 0.5, 0.5]], "relaxed_in": "r²SCAN", "starting_structure": "a calculated one from the Materials Project"}, "values": {"replaces": "Al", "heat_of_solution_from_its_element_eV": -0.56, "chemical_potential_of_the_replaced_atom_for_that_heat_from_its_element_eV": -1.12, "heat_of_solution_at_saturation_eV": 0.0, "change_of_volume_Å3_per_solute_atom": 0.3}, "ground_state": {"method": "r²SCAN", "program": "dft", "energy_above_hull_meV_per_atom": 0, "magnetic_order": "ferromagnetic"}, "notes_on_the_results": {"notes": ["Its heat of solution on Al is −0.56 eV, counted from α-Ga (space group Cmce), so dissolving it gives off heat. That is for the growth of the host that favours the solute most, with a chemical potential, counted from the element at 0 K, of −1.12 eV for Al, in equilibrium with elemental Co and solid Fe₃Co₄Al from Alexandria. It would be −0.01 eV on Fe and 0.45 eV on Co, in the growth that favours each. So those differences aren't site preferences. In a growth in which the host is poorest in Al, the Ga prefers the site of Al to that of Fe by 0.59 eV. In a growth in which the host is poorest in Fe, the Ga prefers the site of Al to that of Fe by 0.50 eV. In a growth in which the host is poorest in Co, the Ga prefers the site of Al to that of Fe by 0.50 eV. At saturation the heat on Al is 0.00 eV, with chemical potentials, counted from the elements at 0 K, of −0.14 eV for Ga and −0.70 eV for Al, in equilibrium with solid Co₂FeGa from the Materials Project. With little or no cost even then, it may dissolve far beyond the dilute limit, or form a compound that isn't listed.", "Relaxing moves the nearest atoms: 8 Co by under 0.01 Å on average; 6 Fe by under 0.01 Å on average. By the cell's stress and the host's bulk modulus, each atom of Ga would swell the crystal by 0.3 Å³, or 2% of a mean atom's volume. The Ga has next to no moment. It changes the crystal's net moment by +0.10 μB."]}, "run_times": {"this_property": ["Choice of a supercell: 3 s on 16 vCPUs (Intel Xeon).", "r²SCAN single point, 3 runs (4 atoms, 3,456 k-points, spin-polarised): 8 to 10 s each on 4 vCPUs, summing to 27 s.", "r²SCAN single point, 3 runs (64 atoms, 6×6×6 k-mesh, spin-polarised): 78 s to 2.7 min each on 16 vCPUs (AMD EPYC), summing to 5.3 min.", "r²SCAN relaxation in a fixed cell, 6 runs (64 atoms, 3×3×3 k-mesh, spin-polarised): from 27 s (2 steps) to 72 s (6 steps) on 16 vCPUs (AMD EPYC), summing to 4.1 min.", "Together these used 2.6 vCPU-hours.", "Its runs, timed or not, include those on the perfect crystal, but not any shared ones behind its elements' energies and its competing phases."]}}